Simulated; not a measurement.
{"material": "amorphous SiO₂/largely crystalline HfO₂ with an oxide layer of 50% Ba and 50% Sc", "family": "dipole layers between amorphous silica and largely crystalline hafnia", "design": {"dopant": "Sc", "codopant": "Ba", "share": 50}, "added_cations_1e14_per_cm2": {"Ba": 3.63, "Sc": 3.63}, "method": "Learned potentials made this structure. NEP89 quenched the two films, and PET-MAD relaxed them, and then, with every mass set to 25 u, melted the middle of the stack at 5000 K, held it at 3200 K for 4.5 ps, cooled it to 1400 K in 9 ps and then to 100 K, and relaxed it. r²SCAN at 500 eV (PAW, Γ point, dipole correction) then relaxed it for up to 12 steps, towards 0.12 eV/Å. Atoms tagged 0 stayed where the potentials put them, and those tagged 2 moved as one body. The undoped stacks' and crystalline oxides' values were calculated beforehand in the DFT code, with the same PAW files. A threshold shift is the vacuum step of a blank, which is the same stack with a layer of HfO₂, less this stack's.", "check_against_measurements": "This method missed its check: for six elements, differences between mean shifts were 0.32 V off, where 0.25 was allowed and predicting no change gives 0.44. That supports a large change's direction, and not its size. The other quantities are unchecked. No measured shift was compared for Ba. Measured with Sc alone, in other stacks: −0.05 V for a whole film of its oxide, with fixed charge taken out (Adachi et al., ECS Transactions 11(4), 157, 2007).", "limits": "There is no silicon channel, gate metal or fixed charge, and the layer was put at the interface by hand. The potentials have no explicit long-range electrostatics. PET-MAD's energies favour large dipoles more than r²SCAN's do, so it probably exaggerates differences between layers. The slab's free faces can set its gap. The melt's height is fixed by an assumed volume for each oxide, which the added thickness mostly repeats.", "note": "This is one small glass. Its step scatters from glass to glass by 0.6 to 1.2 V, depending on the layer, so only the mean of many is a prediction. A state's shares are as the DFT code divides it among the atoms, and another division would give other shares.", "zero_of_the_shifts": "The blank only adds HfO₂ to HfO₂, which should shift nothing, yet its vacuum step lies 0.26 ± 0.05 V from that of the stack with no layer, for an unknown cause. So the zero of these shifts is unsure by about that much, and those from the blank were mostly more negative than the measured ones.", "threshold_shift_of_all_cells_V": {"mean": -0.88, "standard_error": 0.081, "cells": 128, "mean_from_the_stack_with_no_layer": -0.615}, "r2SCAN": {"vacuum_step_hafnia_less_silica_eV": -1.787, "slab_gap_eV": 3.831, "highest_filled_state_shares": {"O": 0.96, "Si": 0.04, "Hf": 0.0, "Ba": 0.01, "Sc": 0.0}, "lowest_empty_state_shares": {"O": 0.39, "Si": 0.0, "Hf": 0.61, "Ba": 0.0, "Sc": 0.0}, "threshold_shift_V": 0.097, "largest_force_left_eV_per_angstrom": 0.102, "dopants": {"Ba": {"effective_coordination_number": 5.51, "oxygen_bond_angstrom": 2.715, "share_of_its_oxygens_on_Si": 0.88, "share_of_its_oxygens_on_Hf": 0.18}, "Sc": {"effective_coordination_number": 5.23, "oxygen_bond_angstrom": 2.083, "share_of_its_oxygens_on_Si": 0.25, "share_of_its_oxygens_on_Hf": 0.85}}, "Si_O_Si_bridges": 40, "oxygens_on_one_Si": 16, "O_O_bonds": 0}, "structure_from_the_learned_potentials": {"cell_angstrom": [10.5, 10.5, 29.0], "elements": "O O O O O O O O O Si O O Si Si O Si Si Si O O O O O O O Si O O O O O Si O O O O O O O O O O Si Si Si O Si O O O Si O O O Si Si O O Si Si Si O Si O Si Si O O Si O Si Si O Hf O O O O O O O Hf Hf O O O Hf Hf O Hf O O O Hf Hf O Hf O O O Hf O O O O O O Hf O O O O Hf O O Hf O Hf Hf O O O O Hf O Hf O O O O O Hf O Hf Hf O Hf Hf O Hf O Hf O O Ba O O Sc O Ba Sc Sc O O Ba O Sc O Ba O O O", "tags": "100100010010101110101101110110001101111000110010000000101110111110110000222121121221112121122211111112121211212221111122122112111222221221222122111111111111111111", "positions_angstrom": [[0.669, 3.96, 14.467], [7.977, 2.748, 6.81], [0.426, 9.484, 7.392], [2.602, 7.498, 11.25], [2.584, 2.646, 5.682], [4.185, 0.449, 6.143], [9.515, 9.741, 5.205], [1.406, 5.784, 9.681], [2.039, 4.202, 7.708], [7.746, 1.691, 8.005], [2.801, 9.895, 12.383], [6.371, 1.012, 7.548], [2.53, 0.839, 9.383], [0.568, 9.525, 5.765], [6.826, 2.538, 12.106], [5.285, 5.117, 9.731], [1.283, 6.549, 11.112], [9.56, 9.828, 8.18], [6.497, 0.234, 10.461], [1.297, 8.131, 5.268], [8.767, 6.287, 9.897], [4.198, 0.872, 9.517], [8.597, 4.931, 5.568], [7.855, 7.831, 11.641], [7.669, 2.266, 9.531], [1.759, 2.83, 14.933], [0.085, 3.268, 6.18], [6.972, 5.264, 12.419], [5.833, 6.494, 10.494], [8.351, 9.051, 7.424], [9.152, 0.88, 8.009], [5.559, 10.349, 6.801], [5.595, 3.713, 14.171], [0.005, 7.556, 11.323], [2.138, 6.81, 7.444], [1.923, 1.868, 10.43], [9.381, 9.081, 9.647], [8.946, 1.071, 11.603], [1.885, 1.808, 13.704], [9.245, 4.48, 8.152], [2.243, 1.184, 7.834], [7.773, 6.522, 7.519], [9.077, 7.749, 10.558], [4.851, 3.666, 15.718], [9.147, 3.828, 6.644], [1.614, 5.299, 5.385], [6.958, 3.827, 13.192], [8.038, 7.598, 5.182], [1.598, 0.23, 5.432], [6.657, 4.666, 8.779], [1.607, 3.85, 6.19], [4.051, 5.562, 8.702], [10.165, 6.702, 6.548], [6.602, 9.758, 5.661], [7.546, 1.466, 10.976], [1.216, 6.734, 6.109], [4.583, 9.02, 10.577], [5.63, 7.451, 13.053], [5.234, 10.093, 9.568], [2.69, 1.112, 6.265], [6.58, 6.793, 11.917], [1.314, 5.417, 12.207], [2.965, 7.949, 16.475], [2.18, 9.775, 9.803], [3.018, 9.068, 11.048], [8.066, 5.465, 8.7], [4.693, 4.124, 10.83], [4.157, 2.415, 19.42], [8.619, 6.443, 6.146], [5.19, 9.317, 8.033], [2.451, 5.576, 8.456], [8.099, 9.102, 5.812], [5.664, 3.906, 22.0], [4.194, 7.406, 23.388], [2.899, 2.16, 23.763], [4.243, 5.34, 19.537], [5.341, 9.156, 23.813], [5.029, 7.641, 19.093], [7.046, 2.049, 20.173], [8.194, 3.908, 21.81], [4.434, 8.627, 16.804], [6.781, 5.656, 22.291], [1.53, 2.159, 22.288], [1.577, 3.946, 18.19], [1.837, 0.571, 18.215], [6.789, 3.848, 18.353], [1.531, 9.158, 22.285], [0.546, 2.22, 18.31], [0.092, 2.156, 23.814], [3.11, 0.63, 19.71], [7.151, 9.155, 20.038], [2.9, 9.161, 23.76], [2.898, 5.662, 23.762], [4.194, 0.406, 23.39], [8.35, 3.854, 19.614], [9.771, 5.604, 16.296], [5.83, 2.029, 18.434], [10.063, 7.578, 18.046], [9.59, 2.111, 19.823], [4.829, 0.096, 18.816], [8.605, 7.39, 19.72], [2.944, 7.408, 21.803], [2.154, 9.081, 19.873], [5.339, 5.656, 23.813], [0.878, 2.267, 16.21], [8.149, 5.659, 23.767], [7.286, 0.481, 18.064], [8.434, 0.048, 16.336], [0.414, 3.909, 22.001], [9.829, 0.235, 17.875], [0.415, 7.408, 22.0], [0.093, 9.158, 23.813], [9.445, 7.408, 23.393], [8.824, 1.626, 15.362], [9.559, 5.532, 19.552], [8.651, 7.256, 16.294], [8.312, 3.832, 14.046], [9.563, 3.56, 15.606], [4.193, 3.905, 23.391], [8.194, 0.408, 21.808], [9.441, 3.443, 17.715], [8.151, 2.16, 23.768], [8.196, 7.407, 21.809], [8.546, 0.34, 19.753], [1.719, 5.761, 20.15], [6.782, 2.158, 22.293], [3.423, 7.245, 15.097], [7.126, 5.718, 20.156], [2.406, 7.023, 17.796], [2.944, 0.408, 21.804], [5.666, 0.408, 22.001], [9.447, 0.406, 23.392], [0.416, 0.408, 21.997], [1.53, 5.659, 22.287], [3.222, 7.108, 19.707], [5.341, 2.157, 23.818], [6.782, 9.157, 22.29], [0.763, 9.255, 18.259], [5.668, 7.407, 22.0], [9.444, 3.907, 23.394], [8.15, 9.16, 23.766], [5.98, 9.106, 18.125], [2.942, 3.908, 21.806], [0.092, 5.658, 23.815], [0.502, 10.123, 13.421], [7.084, 6.705, 15.321], [1.714, 8.984, 16.453], [5.576, 7.874, 15.043], [9.763, 9.194, 19.939], [3.61, 5.617, 13.158], [0.467, 5.633, 18.118], [5.838, 5.694, 18.423], [1.724, 2.152, 20.18], [7.444, 7.358, 18.008], [0.11, 3.228, 11.598], [3.253, 3.495, 15.229], [2.846, 3.963, 19.752], [6.789, 9.303, 16.16], [4.033, 1.875, 12.091], [5.045, 5.002, 16.583], [5.315, 2.335, 16.513], [9.409, 8.985, 15.55]]}, "structure_after_r2SCAN": {"cell_angstrom": [10.5, 10.5, 29.0], "elements": "O O O O O O O O O Si O O Si Si O Si Si Si O O O O O O O Si O O O O O Si O O O O O O O O O O Si Si Si O Si O O O Si O O O Si Si O O Si Si Si O Si O Si Si O O Si O Si Si O Hf O O O O O O O Hf Hf O O O Hf Hf O Hf O O O Hf Hf O Hf O O O Hf O O O O O O Hf O O O O Hf O O Hf O Hf Hf O O O O Hf O Hf O O O O O Hf O Hf Hf O Hf Hf O Hf O Hf O O Ba O O Sc O Ba Sc Sc O O Ba O Sc O Ba O O O", "tags": "100100010010101110101101110110001101111000110010000000101110111110110000222121121221112121122211111112121211212221111122122112111222221221222122111111111111111111", "positions_angstrom": [[0.8, 3.812, 14.284], [7.977, 2.748, 6.81], [0.426, 9.484, 7.392], [2.648, 7.427, 11.159], [2.584, 2.646, 5.682], [4.185, 0.449, 6.143], [9.515, 9.741, 5.205], [1.387, 5.74, 9.669], [2.039, 4.202, 7.708], [7.746, 1.691, 8.005], [2.875, 9.793, 12.343], [6.371, 1.012, 7.548], [2.585, 0.787, 9.361], [0.568, 9.525, 5.765], [6.904, 2.468, 12.009], [5.296, 5.1, 9.69], [1.283, 6.54, 11.084], [9.56, 9.828, 8.18], [6.571, 0.186, 10.4], [1.297, 8.131, 5.268], [8.815, 6.285, 9.871], [4.248, 0.834, 9.497], [8.597, 4.931, 5.568], [7.884, 7.818, 11.596], [7.686, 2.284, 9.511], [1.881, 2.654, 14.68], [0.085, 3.268, 6.18], [7.105, 5.206, 12.244], [5.876, 6.488, 10.393], [8.351, 9.051, 7.424], [9.152, 0.88, 8.009], [5.559, 10.349, 6.801], [5.671, 3.666, 13.957], [0.044, 7.594, 11.281], [2.138, 6.81, 7.444], [1.99, 1.797, 10.423], [9.392, 9.091, 9.639], [9.03, 1.004, 11.482], [1.96, 1.721, 13.395], [9.245, 4.48, 8.152], [2.243, 1.184, 7.834], [7.773, 6.522, 7.519], [9.109, 7.748, 10.525], [4.961, 3.504, 15.481], [9.147, 3.828, 6.644], [1.614, 5.299, 5.385], [7.044, 3.78, 13.031], [8.038, 7.598, 5.182], [1.598, 0.23, 5.432], [6.657, 4.666, 8.779], [1.607, 3.85, 6.19], [4.051, 5.562, 8.702], [10.165, 6.702, 6.548], [6.602, 9.758, 5.661], [7.616, 1.413, 10.906], [1.216, 6.734, 6.109], [4.661, 8.975, 10.562], [5.64, 7.34, 12.896], [5.282, 10.057, 9.55], [2.69, 1.112, 6.265], [6.643, 6.732, 11.801], [1.252, 5.43, 12.192], [3.109, 7.78, 16.188], [2.253, 9.714, 9.758], [3.091, 8.992, 11.001], [8.066, 5.465, 8.7], [4.731, 4.106, 10.798], [4.362, 2.189, 19.028], [8.619, 6.443, 6.146], [5.19, 9.317, 8.033], [2.451, 5.576, 8.456], [8.099, 9.102, 5.812], [5.941, 3.653, 21.652], [4.471, 7.153, 23.04], [3.176, 1.906, 23.414], [4.461, 5.119, 19.246], [5.618, 8.903, 23.465], [5.243, 7.408, 18.765], [7.283, 1.805, 19.824], [8.47, 3.654, 21.462], [4.55, 8.491, 16.548], [7.058, 5.403, 21.943], [1.807, 1.906, 21.94], [1.746, 3.709, 17.852], [2.052, 0.314, 17.891], [7.001, 3.615, 18.028], [1.808, 8.905, 21.937], [0.759, 1.959, 17.994], [0.369, 1.903, 23.466], [3.338, 0.395, 19.369], [7.385, 8.909, 19.692], [3.176, 8.908, 23.412], [3.174, 5.409, 23.413], [4.471, 0.153, 23.042], [8.579, 3.598, 19.27], [9.903, 5.338, 16.06], [6.052, 1.801, 18.093], [10.242, 7.356, 17.702], [9.834, 1.842, 19.528], [5.078, -0.122, 18.544], [8.827, 7.145, 19.362], [3.221, 7.155, 21.455], [2.373, 8.85, 19.574], [5.616, 5.402, 23.465], [1.038, 1.99, 15.916], [8.425, 5.406, 23.419], [7.5, 0.26, 17.716], [8.628, -0.196, 15.988], [0.691, 3.656, 21.653], [10.028, -0.02, 17.53], [0.692, 7.155, 21.652], [0.369, 8.905, 23.465], [9.722, 7.154, 23.045], [9.036, 1.348, 14.97], [9.785, 5.282, 19.193], [8.817, 7.001, 15.946], [8.383, 3.723, 13.901], [9.688, 3.327, 15.355], [4.47, 3.652, 23.043], [8.471, 0.155, 21.46], [9.583, 3.111, 17.417], [8.427, 1.906, 23.42], [8.472, 7.154, 21.461], [8.774, 0.1, 19.4], [1.947, 5.52, 19.803], [7.058, 1.905, 21.945], [3.596, 6.992, 14.886], [7.373, 5.473, 19.819], [2.548, 6.869, 17.512], [3.221, 0.155, 21.456], [5.943, 0.155, 21.653], [9.724, 0.153, 23.044], [0.692, 0.155, 21.649], [1.806, 5.406, 21.939], [3.443, 6.88, 19.386], [5.618, 1.904, 23.47], [7.059, 8.904, 21.942], [0.968, 9.013, 17.952], [5.945, 7.154, 21.652], [9.721, 3.654, 23.046], [8.427, 8.907, 23.418], [6.184, 8.884, 17.816], [3.218, 3.655, 21.458], [0.368, 5.405, 23.467], [0.46, 10.113, 13.092], [7.223, 6.465, 15.028], [1.844, 8.782, 16.112], [5.692, 7.651, 14.846], [9.993, 8.95, 19.611], [3.652, 5.436, 12.921], [0.701, 5.445, 17.789], [6.054, 5.469, 18.13], [1.966, 1.917, 19.836], [7.637, 7.122, 17.671], [0.171, 3.201, 11.396], [3.376, 3.293, 14.995], [3.066, 3.729, 19.393], [6.943, 9.08, 15.857], [4.157, 1.72, 12.078], [5.148, 4.814, 16.376], [5.482, 2.147, 16.19], [9.546, 8.736, 15.181]]}, "run_times": ["melt and quench of 2 cells with the learned potential PET-MAD, 64 runs (162 atoms): 1,989 to 7,762 s each on 4 vCPUs (AMD EPYC, Intel Xeon).", "r²SCAN relaxation, 128 runs (162 atoms): 109 to 644 s each on 16 vCPUs (AMD EPYC, Intel Xeon).", "HSE06 single point, 4 runs (162 atoms): 524 to 730 s each on 16 vCPUs (AMD EPYC)."]}